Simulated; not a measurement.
{"material": "amorphous Si₀.₆Sc₀.₄O₁.₈ on 4H-SiC", "family": "amorphous insulators on GaN and silicon carbide", "design": {"channel": "4H-SiC", "host": "Si", "guest": "Sc", "share": 0.4, "nitrogen": 0}, "what": "one periodic stack of amorphous Si₀.₆Sc₀.₄O₁.₈ and 4H-SiC(0001), with two interfaces", "formula": "Sc14C120H24O75Si141", "method": "Quenched from the melt with the learned potential PET-MAD, and partly relaxed in r²SCAN with the channel's inner planes held. The barriers use this stack's line-up, HSE06 edges for the channel, and dielectric-dependent PBE0 edges for the vibrating glass. The channel is two mirrored halves, whose backs are capped with hydrogen and face each other across a gap.", "check_against_measurements": {"summary": "Barriers for holes were compared with 18 photoemission values from three groups, mostly of simple oxides on GaN. A change of insulator within one group's values was 0.63 eV off, against 1.03 eV for predicting no change, but among the metal oxides alone it was hardly better than predicting no change. Barriers for electrons failed the same check (1.6 eV off, no better than no change), and oxynitrides, the interface's own dipole and the other properties are unchecked.", "properties": {"barrier for holes": {"bar": "missed, with an error in a change of 0.63 eV, where 0.5 was allowed and predicting no change gives 1.03", "least_change_taken_as_resolved": "0.65 eV"}}, "failed": {"barrier for electrons": "an error in a change of 1.63 eV, against a bar of 0.50 and 1.60 for predicting no change"}}, "caveats": ["The hybrid's gaps of these glasses can miss those of real films by about 2 eV either way. Silica's is 9.9 eV against a measured 8.9 (Afanas'ev and Stesmans, 2000), and MgO's barriers on GaN are 2.3 eV for holes and 0.1 for electrons, against a measured 1.2 and 2.8 (Supardan and colleagues, 2019)."], "caution": "Some of these results are doubtful; see the notes after them.", "against_photoemission": "This very pair wasn't compared. In the check's SiO₂ on 4H-SiC, the insulator's conduction edge over the channel's valence edge is 0.13 eV above one group's measured value, and the barrier for holes is 0.88 eV above one group's measured value. This design may miss by another amount.", "quench_ps": 13.8, "barriers_ev": {"electrons": 2.721, "holes": 1.995}, "r2scan_gap_at_one_k_point_ev": 2.705, "largest_force_left_ev_angstrom": 0.063, "structure_from_learned_potential": {"lattice_angstrom": [[9.228, 5.328, 0.0], [-9.228, 5.328, 0.0], [0.0, 0.0, 44.718]], "sites_fractional": [["Si", 0.9976, 0.5042, 0.6117], ["Si", 0.1645, 0.8402, 0.6132], ["Si", 0.9906, 0.0012, 0.6134], ["Si", 0.164, 0.3394, 0.6139], ["Si", 0.3278, 0.6669, 0.6115], ["Si", 0.3357, 0.1715, 0.6139], ["Si", 0.5022, 0.5052, 0.6138], ["Si", 0.6666, 0.8364, 0.6125], ["Si", 0.4965, 0.0021, 0.6134], ["Si", 0.668, 0.3373, 0.6132], ["Si", 0.8345, 0.6732, 0.6131], ["Si", 0.83, 0.1663, 0.6129], ["C", 0.1643, 0.6709, 0.5982], ["C", 0.3331, 0.0045, 0.5989], ["C", 0.1641, 0.1697, 0.6014], ["C", 0.3329, 0.5016, 0.5991], ["C", 0.4972, 0.834, 0.5997], ["C", 0.5011, 0.338, 0.5994], ["C", 0.6664, 0.6703, 0.599], ["C", 0.8295, 0.0027, 0.5977], ["C", 0.6649, 0.1684, 0.5993], ["C", 0.8324, 0.5044, 0.5988], ["C", 0.9981, 0.8392, 0.5985], ["C", 0.9964, 0.3345, 0.599], ["Si", 0.1661, 0.6676, 0.5563], ["Si", 0.3334, 0.001, 0.5568], ["Si", 0.1662, 0.167, 0.5575], ["Si", 0.3334, 0.4999, 0.5566], ["Si", 0.4994, 0.8334, 0.5567], ["Si", 0.5003, 0.3342, 0.5569], ["Si", 0.6667, 0.6672, 0.5567], ["Si", 0.8327, 0.0003, 0.5561], ["Si", 0.6663, 0.1669, 0.5568], ["Si", 0.8332, 0.5008, 0.5565], ["Si", 0.9996, 0.8345, 0.5566], ["Si", 0.9991, 0.3331, 0.5566], ["C", 0.1667, 0.5, 0.5426], ["C", 0.3333, 0.8333, 0.5426], ["C", 0.1667, 1.0, 0.5426], ["C", 0.3333, 0.3333, 0.5426], ["C", 0.5, 0.6667, 0.5426], ["C", 0.5, 0.1667, 0.5426], ["C", 0.6667, 0.5, 0.5426], ["C", 0.8333, 0.8333, 0.5426], ["C", 0.6667, 1.0, 0.5426], ["C", 0.8333, 0.3333, 0.5426], ["C", 0.0, 0.6667, 0.5426], ["C", 0.0, 0.1667, 0.5426], ["Si", 0.1667, 0.5, 0.5002], ["Si", 0.3333, 0.8333, 0.5002], ["Si", 0.1667, 1.0, 0.5002], ["Si", 0.3333, 0.3333, 0.5002], ["Si", 0.5, 0.6667, 0.5002], ["Si", 0.5, 0.1667, 0.5002], ["Si", 0.6667, 0.5, 0.5002], ["Si", 0.8333, 0.8333, 0.5002], ["Si", 0.6667, 1.0, 0.5002], ["Si", 0.8333, 0.3333, 0.5002], ["Si", 0.0, 0.6667, 0.5002], ["Si", 0.0, 0.1667, 0.5002], ["C", 0.1667, 0.6667, 0.4861], ["C", 0.3333, 0.0, 0.4861], ["C", 0.1667, 0.1667, 0.4861], ["C", 0.3333, 0.5, 0.4861], ["C", 0.5, 0.8333, 0.4861], ["C", 0.5, 0.3333, 0.4861], ["C", 0.6667, 0.6667, 0.4861], ["C", 0.8333, 0.0, 0.4861], ["C", 0.6667, 0.1667, 0.4861], ["C", 0.8333, 0.5, 0.4861], ["C", 0.0, 0.8333, 0.4861], ["C", 0.0, 0.3333, 0.4861], ["Si", 0.1667, 0.6667, 0.4439], ["Si", 0.3333, 0.0, 0.4439], ["Si", 0.1667, 0.1667, 0.4439], ["Si", 0.3333, 0.5, 0.4439], ["Si", 0.5, 0.8333, 0.4439], ["Si", 0.5, 0.3333, 0.4439], ["Si", 0.6667, 0.6667, 0.4439], ["Si", 0.8333, 0.0, 0.4439], ["Si", 0.6667, 0.1667, 0.4439], ["Si", 0.8333, 0.5, 0.4439], ["Si", 0.0, 0.8333, 0.4439], ["Si", 0.0, 0.3333, 0.4439], ["C", 1.0, 0.5, 0.4299], ["C", 0.1667, 0.8333, 0.4299], ["C", 0.0, 0.0, 0.4299], ["C", 0.1667, 0.3333, 0.4299], ["C", 0.3333, 0.6667, 0.4299], ["C", 0.3333, 0.1667, 0.4299], ["C", 0.5, 0.5, 0.4299], ["C", 0.6667, 0.8333, 0.4299], ["C", 0.5, 1.0, 0.4299], ["C", 0.6667, 0.3333, 0.4299], ["C", 0.8333, 0.6667, 0.4299], ["C", 0.8333, 0.1667, 0.4299], ["Si", 1.0, 0.5, 0.3876], ["Si", 0.1667, 0.8333, 0.3876], ["Si", 0.0, 0.0, 0.3876], ["Si", 0.1667, 0.3333, 0.3876], ["Si", 0.3333, 0.6667, 0.3876], ["Si", 0.3333, 0.1667, 0.3876], ["Si", 0.5, 0.5, 0.3876], ["Si", 0.6667, 0.8333, 0.3876], ["Si", 0.5, 1.0, 0.3876], ["Si", 0.6667, 0.3333, 0.3876], ["Si", 0.8333, 0.6667, 0.3876], ["Si", 0.8333, 0.1667, 0.3876], ["C", 0.1667, 0.6667, 0.3735], ["C", 0.3333, 0.0, 0.3735], ["C", 0.1667, 0.1667, 0.3735], ["C", 0.3333, 0.5, 0.3735], ["C", 0.5, 0.8333, 0.3735], ["C", 0.5, 0.3333, 0.3735], ["C", 0.6667, 0.6667, 0.3735], ["C", 0.8333, 0.0, 0.3735], ["C", 0.6667, 0.1667, 0.3735], ["C", 0.8333, 0.5, 0.3735], ["C", 0.0, 0.8333, 0.3735], ["C", 0.0, 0.3333, 0.3735], ["H", 0.1667, 0.6667, 0.3496], ["H", 0.3333, 0.0, 0.3496], ["H", 0.1667, 0.1667, 0.3496], ["H", 0.3333, 0.5, 0.3496], ["H", 0.5, 0.8333, 0.3496], ["H", 0.5, 0.3333, 0.3496], ["H", 0.6667, 0.6667, 0.3496], ["H", 0.8333, 0.0, 0.3496], ["H", 0.6667, 0.1667, 0.3496], ["H", 0.8333, 0.5, 0.3496], ["H", 0.0, 0.8333, 0.3496], ["H", 0.0, 0.3333, 0.3496], ["Si", 0.9973, 0.4993, 0.0013], ["Si", 0.1692, 0.8356, 0.9985], ["Si", 0.0036, 0.0046, 0.9987], ["Si", 0.1662, 0.3355, 0.9996], ["Si", 0.3334, 0.6687, 0.9991], ["Si", 0.3345, 0.1649, 0.0], ["Si", 0.5032, 0.505, 0.9995], ["Si", 0.669, 0.839, 0.0005], ["Si", 0.501, 0.002, 0.0015], ["Si", 0.6687, 0.3383, 0.0008], ["Si", 0.8379, 0.6695, 0.0011], ["Si", 0.8346, 0.1688, 0.0016], ["C", 0.166, 0.6669, 0.0131], ["C", 0.3346, 0.9996, 0.0144], ["C", 0.1696, 0.1704, 0.0138], ["C", 0.3344, 0.5024, 0.013], ["C", 0.4999, 0.8342, 0.0142], ["C", 0.5006, 0.3358, 0.0133], ["C", 0.67, 0.6716, 0.0133], ["C", 0.836, 0.0028, 0.0143], ["C", 0.6674, 0.1698, 0.0144], ["C", 0.8341, 0.502, 0.0158], ["C", 0.0036, 0.8373, 0.0132], ["C", 0.0005, 0.3348, 0.0142], ["Si", 0.1666, 0.667, 0.056], ["Si", 0.3332, 0.9996, 0.0565], ["Si", 0.1671, 0.1673, 0.056], ["Si", 0.3335, 0.5003, 0.0559], ["Si", 0.4996, 0.8331, 0.0565], ["Si", 0.4998, 0.3338, 0.0561], ["Si", 0.6673, 0.6677, 0.0562], ["Si", 0.8341, 0.0003, 0.0565], ["Si", 0.6666, 0.1673, 0.0567], ["Si", 0.8335, 0.5004, 0.0572], ["Si", 0.001, 0.8344, 0.0559], ["Si", 0.0001, 0.3334, 0.0566], ["C", 0.1667, 0.5, 0.0703], ["C", 0.3333, 0.8333, 0.0703], ["C", 0.1667, 1.0, 0.0703], ["C", 0.3333, 0.3333, 0.0703], ["C", 0.5, 0.6667, 0.0703], ["C", 0.5, 0.1667, 0.0703], ["C", 0.6667, 0.5, 0.0703], ["C", 0.8333, 0.8333, 0.0703], ["C", 0.6667, 1.0, 0.0703], ["C", 0.8333, 0.3333, 0.0703], ["C", 0.0, 0.6667, 0.0703], ["C", 0.0, 0.1667, 0.0703], ["Si", 0.1667, 0.5, 0.1126], ["Si", 0.3333, 0.8333, 0.1126], ["Si", 0.1667, 1.0, 0.1126], ["Si", 0.3333, 0.3333, 0.1126], ["Si", 0.5, 0.6667, 0.1126], ["Si", 0.5, 0.1667, 0.1126], ["Si", 0.6667, 0.5, 0.1126], ["Si", 0.8333, 0.8333, 0.1126], ["Si", 0.6667, 1.0, 0.1126], ["Si", 0.8333, 0.3333, 0.1126], ["Si", 0.0, 0.6667, 0.1126], ["Si", 0.0, 0.1667, 0.1126], ["C", 0.1667, 0.6667, 0.1267], ["C", 0.3333, 0.0, 0.1267], ["C", 0.1667, 0.1667, 0.1267], ["C", 0.3333, 0.5, 0.1267], ["C", 0.5, 0.8333, 0.1267], ["C", 0.5, 0.3333, 0.1267], ["C", 0.6667, 0.6667, 0.1267], ["C", 0.8333, 0.0, 0.1267], ["C", 0.6667, 0.1667, 0.1267], ["C", 0.8333, 0.5, 0.1267], ["C", 0.0, 0.8333, 0.1267], ["C", 0.0, 0.3333, 0.1267], ["Si", 0.1667, 0.6667, 0.1689], ["Si", 0.3333, 0.0, 0.1689], ["Si", 0.1667, 0.1667, 0.1689], ["Si", 0.3333, 0.5, 0.1689], ["Si", 0.5, 0.8333, 0.1689], ["Si", 0.5, 0.3333, 0.1689], ["Si", 0.6667, 0.6667, 0.1689], ["Si", 0.8333, 0.0, 0.1689], ["Si", 0.6667, 0.1667, 0.1689], ["Si", 0.8333, 0.5, 0.1689], ["Si", 0.0, 0.8333, 0.1689], ["Si", 0.0, 0.3333, 0.1689], ["C", 1.0, 0.5, 0.1829], ["C", 0.1667, 0.8333, 0.1829], ["C", 0.0, 0.0, 0.1829], ["C", 0.1667, 0.3333, 0.1829], ["C", 0.3333, 0.6667, 0.1829], ["C", 0.3333, 0.1667, 0.1829], ["C", 0.5, 0.5, 0.1829], ["C", 0.6667, 0.8333, 0.1829], ["C", 0.5, 1.0, 0.1829], ["C", 0.6667, 0.3333, 0.1829], ["C", 0.8333, 0.6667, 0.1829], ["C", 0.8333, 0.1667, 0.1829], ["Si", 1.0, 0.5, 0.2252], ["Si", 0.1667, 0.8333, 0.2252], ["Si", 0.0, 0.0, 0.2252], ["Si", 0.1667, 0.3333, 0.2252], ["Si", 0.3333, 0.6667, 0.2252], ["Si", 0.3333, 0.1667, 0.2252], ["Si", 0.5, 0.5, 0.2252], ["Si", 0.6667, 0.8333, 0.2252], ["Si", 0.5, 1.0, 0.2252], ["Si", 0.6667, 0.3333, 0.2252], ["Si", 0.8333, 0.6667, 0.2252], ["Si", 0.8333, 0.1667, 0.2252], ["C", 0.1667, 0.6667, 0.2393], ["C", 0.3333, 0.0, 0.2393], ["C", 0.1667, 0.1667, 0.2393], ["C", 0.3333, 0.5, 0.2393], ["C", 0.5, 0.8333, 0.2393], ["C", 0.5, 0.3333, 0.2393], ["C", 0.6667, 0.6667, 0.2393], ["C", 0.8333, 0.0, 0.2393], ["C", 0.6667, 0.1667, 0.2393], ["C", 0.8333, 0.5, 0.2393], ["C", 0.0, 0.8333, 0.2393], ["C", 0.0, 0.3333, 0.2393], ["H", 0.1667, 0.6667, 0.2633], ["H", 0.3333, 0.0, 0.2633], ["H", 0.1667, 0.1667, 0.2633], ["H", 0.3333, 0.5, 0.2633], ["H", 0.5, 0.8333, 0.2633], ["H", 0.5, 0.3333, 0.2633], ["H", 0.6667, 0.6667, 0.2633], ["H", 0.8333, 0.0, 0.2633], ["H", 0.6667, 0.1667, 0.2633], ["H", 0.8333, 0.5, 0.2633], ["H", 0.0, 0.8333, 0.2633], ["H", 0.0, 0.3333, 0.2633], ["Sc", 0.1359, 0.6892, 0.7262], ["O", 0.8422, 0.6799, 0.6493], ["O", 0.7437, 0.8871, 0.8058], ["O", 0.161, 0.8521, 0.6487], ["O", 0.5352, 0.1707, 0.907], ["Sc", 0.4492, 0.8177, 0.6806], ["Si", 0.4229, 0.2278, 0.897], ["O", 0.1851, 0.8413, 0.9623], ["O", 0.6723, 0.6044, 0.9117], ["O", 0.0539, 0.6071, 0.8466], ["O", 0.6887, 0.3618, 0.9641], ["O", 0.0727, 0.1099, 0.7452], ["Si", 0.6499, 0.1247, 0.8912], ["O", 0.088, 0.043, 0.8534], ["O", 0.3361, 0.8268, 0.7095], ["O", 0.8283, 0.3323, 0.8111], ["Si", 0.9279, 0.0937, 0.7317], ["O", 0.2181, 0.5698, 0.8052], ["O", 0.4254, 0.5957, 0.9153], ["O", 0.5705, 0.2941, 0.7963], ["O", 0.7209, 0.2757, 0.7545], ["O", 0.5086, 0.6584, 0.6994], ["O", 0.683, 0.3399, 0.6496], ["O", 0.1567, 0.5438, 0.916], ["O", 0.8075, 0.2546, 0.883], ["Si", 0.3403, 0.1921, 0.6861], ["O", 0.1554, 0.5326, 0.6988], ["O", 0.1969, 0.8287, 0.8142], ["O", 0.8468, 0.5043, 0.9151], ["O", 0.3466, 0.4162, 0.8304], ["O", 0.9539, 0.9928, 0.6499], ["Sc", 0.3177, 0.9684, 0.9323], ["Si", 0.7841, 0.5804, 0.8902], ["Si", 0.7978, 0.9952, 0.6694], ["O", 0.7889, 0.0086, 0.7538], ["Sc", 0.9221, 0.3928, 0.8484], ["O", 0.6388, 0.5057, 0.7041], ["Si", 0.5181, 0.5257, 0.9273], ["O", 0.5381, 0.8177, 0.7642], ["O", 0.2645, 0.1001, 0.9094], ["Sc", 0.068, 0.8553, 0.855], ["O", 0.4974, 0.0007, 0.6499], ["Sc", 0.6493, 0.7921, 0.7329], ["O", 0.9825, 0.6994, 0.7005], ["O", 0.3301, 0.1463, 0.964], ["Sc", 0.1739, 0.1732, 0.9397], ["O", 0.8447, 0.6492, 0.9647], ["O", 0.7928, 0.35, 0.7022], ["Sc", 0.5514, 0.3316, 0.7385], ["Sc", 0.6381, 0.1684, 0.6785], ["Sc", 0.1879, 0.2377, 0.863], ["O", 0.8172, 0.1578, 0.9641], ["Si", 0.6714, 0.0113, 0.9511], ["O", 0.3651, 0.2765, 0.7543], ["Si", 0.1159, 0.8805, 0.788], ["O", 0.6754, 0.6116, 0.8138], ["O", 0.3431, 0.7459, 0.8491], ["O", 0.9688, 0.4821, 0.9641], ["O", 0.9103, 0.737, 0.8813], ["Sc", 0.0407, 0.882, 0.6782], ["O", 0.1592, 0.3685, 0.6502], ["Si", 0.5053, 0.5131, 0.6867], ["O", 0.0098, 0.5068, 0.6489], ["Si", 0.3808, 0.8643, 0.8748], ["O", 0.1691, 0.3054, 0.7858], ["Si", 0.7787, 0.7563, 0.7958], ["O", 0.68, 0.0308, 0.9162], ["O", 0.3354, 0.6755, 0.9626], ["O", 0.6374, 0.0702, 0.7949], ["O", 0.4342, 0.356, 0.9187], ["O", 0.1925, 0.059, 0.6965], ["Si", 0.6696, 0.947, 0.7823], ["O", 0.5207, 0.0075, 0.9637], ["O", 0.8216, 0.1455, 0.6507], ["O", 0.6636, 0.9906, 0.6924], ["O", 0.0123, 0.0188, 0.9628], ["O", 0.9849, 0.5033, 0.7473], ["O", 0.7062, 0.4629, 0.864], ["O", 0.9384, 0.2459, 0.7257], ["Si", 0.1535, 0.5082, 0.6647], ["O", 0.3841, 0.8141, 0.9111], ["Si", 0.6881, 0.2428, 0.7912], ["O", 0.668, 0.8672, 0.9639], ["Si", 0.8342, 0.5038, 0.9506], ["O", 0.3046, 0.6511, 0.6488], ["O", 0.5163, 0.5242, 0.9635], ["Si", 0.8759, 0.3536, 0.7333], ["O", 0.8837, 0.9842, 0.7015], ["O", 0.6761, 0.8508, 0.6495], ["O", 0.7518, 0.7315, 0.7598], ["O", 0.5423, 0.001, 0.8677], ["Sc", 0.824, 0.5329, 0.68], ["Si", 0.2053, 0.1902, 0.7689], ["O", 0.366, 0.3545, 0.6945], ["Si", 0.2007, 0.683, 0.827], ["O", 0.1014, 0.2479, 0.9056], ["Sc", 0.0209, 0.3488, 0.9271], ["O", 0.4077, 0.2611, 0.8633], ["O", 0.9538, 0.8153, 0.8045], ["O", 0.254, 0.9004, 0.8803], ["O", 0.0851, 0.3426, 0.8407], ["O", 0.193, 0.0578, 0.7898], ["O", 0.3544, 0.1869, 0.6499], ["Sc", 0.5519, 0.4196, 0.8301], ["O", 0.1517, 0.3343, 0.9629], ["Si", 0.2103, 0.4155, 0.8141], ["Si", 0.3185, 0.6511, 0.9265], ["O", 0.5139, 0.5191, 0.6502], ["O", 0.1246, 0.8185, 0.7571], ["O", 0.4832, 0.1939, 0.7022]]}, "structure_after_r2scan": {"lattice_angstrom": [[9.228, 5.328, 0.0], [-9.228, 5.328, 0.0], [0.0, 0.0, 44.718]], "sites_fractional": [["Si", 0.9978, 0.5001, 0.6114], ["Si", 0.1643, 0.8361, 0.6128], ["Si", 0.9911, 0.9976, 0.6129], ["Si", 0.1642, 0.3352, 0.613], ["Si", 0.3273, 0.6628, 0.6116], ["Si", 0.3345, 0.1671, 0.6129], ["Si", 0.501, 0.5002, 0.613], ["Si", 0.6661, 0.8321, 0.6121], ["Si", 0.4953, 0.9971, 0.6132], ["Si", 0.668, 0.3329, 0.613], ["Si", 0.8339, 0.6688, 0.6132], ["Si", 0.8305, 0.1624, 0.6124], ["C", 0.1643, 0.6673, 0.5982], ["C", 0.3325, 0.0007, 0.5985], ["C", 0.1638, 0.1662, 0.6007], ["C", 0.3329, 0.4987, 0.5988], ["C", 0.4966, 0.8299, 0.5996], ["C", 0.5009, 0.3341, 0.5991], ["C", 0.6661, 0.6663, 0.5989], ["C", 0.8294, 0.9989, 0.5975], ["C", 0.6647, 0.1643, 0.5992], ["C", 0.8324, 0.5009, 0.5988], ["C", 0.9975, 0.8351, 0.5985], ["C", 0.9963, 0.3312, 0.5987], ["Si", 0.1662, 0.6671, 0.5563], ["Si", 0.3333, 0.0002, 0.5566], ["Si", 0.166, 0.1664, 0.5573], ["Si", 0.3334, 0.4996, 0.5566], ["Si", 0.4992, 0.8325, 0.5568], ["Si", 0.5005, 0.3335, 0.5568], ["Si", 0.6668, 0.6666, 0.5567], ["Si", 0.8326, 0.9997, 0.556], ["Si", 0.6662, 0.1661, 0.5568], ["Si", 0.8332, 0.5003, 0.5566], ["Si", 0.9994, 0.8337, 0.5566], ["Si", 0.9989, 0.3324, 0.5565], ["C", 0.1667, 0.5, 0.5426], ["C", 0.3333, 0.8333, 0.5426], ["C", 0.1667, 1.0, 0.5426], ["C", 0.3333, 0.3333, 0.5426], ["C", 0.5, 0.6667, 0.5426], ["C", 0.5, 0.1667, 0.5426], ["C", 0.6667, 0.5, 0.5426], ["C", 0.8333, 0.8333, 0.5426], ["C", 0.6667, 1.0, 0.5426], ["C", 0.8333, 0.3333, 0.5426], ["C", 0.0, 0.6667, 0.5426], ["C", 0.0, 0.1667, 0.5426], ["Si", 0.1667, 0.5, 0.5002], ["Si", 0.3333, 0.8333, 0.5002], ["Si", 0.1667, 1.0, 0.5002], ["Si", 0.3333, 0.3333, 0.5002], ["Si", 0.5, 0.6667, 0.5002], ["Si", 0.5, 0.1667, 0.5002], ["Si", 0.6667, 0.5, 0.5002], ["Si", 0.8333, 0.8333, 0.5002], ["Si", 0.6667, 1.0, 0.5002], ["Si", 0.8333, 0.3333, 0.5002], ["Si", 0.0, 0.6667, 0.5002], ["Si", 0.0, 0.1667, 0.5002], ["C", 0.1667, 0.6667, 0.4861], ["C", 0.3333, 0.0, 0.4861], ["C", 0.1667, 0.1667, 0.4861], ["C", 0.3333, 0.5, 0.4861], ["C", 0.5, 0.8333, 0.4861], ["C", 0.5, 0.3333, 0.4861], ["C", 0.6667, 0.6667, 0.4861], ["C", 0.8333, 0.0, 0.4861], ["C", 0.6667, 0.1667, 0.4861], ["C", 0.8333, 0.5, 0.4861], ["C", 0.0, 0.8333, 0.4861], ["C", 0.0, 0.3333, 0.4861], ["Si", 0.1667, 0.6667, 0.4439], ["Si", 0.3333, 0.0, 0.4439], ["Si", 0.1667, 0.1667, 0.4439], ["Si", 0.3333, 0.5, 0.4439], ["Si", 0.5, 0.8333, 0.4439], ["Si", 0.5, 0.3333, 0.4439], ["Si", 0.6667, 0.6667, 0.4439], ["Si", 0.8333, 0.0, 0.4439], ["Si", 0.6667, 0.1667, 0.4439], ["Si", 0.8333, 0.5, 0.4439], ["Si", 0.0, 0.8333, 0.4439], ["Si", 0.0, 0.3333, 0.4439], ["C", 1.0, 0.5, 0.4299], ["C", 0.1667, 0.8333, 0.4299], ["C", 0.0, 0.0, 0.4299], ["C", 0.1667, 0.3333, 0.4299], ["C", 0.3333, 0.6667, 0.4299], ["C", 0.3333, 0.1667, 0.4299], ["C", 0.5, 0.5, 0.4299], ["C", 0.6667, 0.8333, 0.4299], ["C", 0.5, 1.0, 0.4299], ["C", 0.6667, 0.3333, 0.4299], ["C", 0.8333, 0.6667, 0.4299], ["C", 0.8333, 0.1667, 0.4299], ["Si", 1.0, 0.5, 0.3876], ["Si", 0.1667, 0.8333, 0.3876], ["Si", 0.0, 0.0, 0.3876], ["Si", 0.1667, 0.3333, 0.3876], ["Si", 0.3333, 0.6667, 0.3876], ["Si", 0.3333, 0.1667, 0.3876], ["Si", 0.5, 0.5, 0.3876], ["Si", 0.6667, 0.8333, 0.3876], ["Si", 0.5, 1.0, 0.3876], ["Si", 0.6667, 0.3333, 0.3876], ["Si", 0.8333, 0.6667, 0.3876], ["Si", 0.8333, 0.1667, 0.3876], ["C", 0.1667, 0.6667, 0.3735], ["C", 0.3333, 0.0, 0.3735], ["C", 0.1667, 0.1667, 0.3735], ["C", 0.3333, 0.5, 0.3735], ["C", 0.5, 0.8333, 0.3735], ["C", 0.5, 0.3333, 0.3735], ["C", 0.6667, 0.6667, 0.3735], ["C", 0.8333, 0.0, 0.3735], ["C", 0.6667, 0.1667, 0.3735], ["C", 0.8333, 0.5, 0.3735], ["C", 0.0, 0.8333, 0.3735], ["C", 0.0, 0.3333, 0.3735], ["H", 0.1667, 0.6667, 0.3496], ["H", 0.3333, 0.0, 0.3496], ["H", 0.1667, 0.1667, 0.3496], ["H", 0.3333, 0.5, 0.3496], ["H", 0.5, 0.8333, 0.3496], ["H", 0.5, 0.3333, 0.3496], ["H", 0.6667, 0.6667, 0.3496], ["H", 0.8333, 0.0, 0.3496], ["H", 0.6667, 0.1667, 0.3496], ["H", 0.8333, 0.5, 0.3496], ["H", 0.0, 0.8333, 0.3496], ["H", 0.0, 0.3333, 0.3496], ["Si", 0.9981, 0.4972, 0.0014], ["Si", 0.1688, 0.8329, 0.999], ["Si", 0.0026, 0.0012, 0.9989], ["Si", 0.1664, 0.3324, 0.9994], ["Si", 0.3335, 0.6663, 0.999], ["Si", 0.3351, 0.1634, 0.0003], ["Si", 0.5018, 0.5008, 0.9993], ["Si", 0.6687, 0.8363, 0.0005], ["Si", 0.5018, 1.0, 0.0019], ["Si", 0.6687, 0.3362, 0.0009], ["Si", 0.8382, 0.6665, 0.0006], ["Si", 0.8344, 0.1664, 0.0014], ["C", 0.1665, 0.6647, 0.0133], ["C", 0.3352, 0.998, 0.0146], ["C", 0.1693, 0.1678, 0.0139], ["C", 0.3342, 0.5002, 0.013], ["C", 0.4997, 0.8318, 0.0143], ["C", 0.5009, 0.3338, 0.0136], ["C", 0.6696, 0.6685, 0.0128], ["C", 0.8356, 0.0007, 0.0144], ["C", 0.6679, 0.1682, 0.0144], ["C", 0.8346, 0.5, 0.0158], ["C", 0.0027, 0.8345, 0.0134], ["C", 0.0007, 0.3324, 0.0141], ["Si", 0.1666, 0.6664, 0.0559], ["Si", 0.3334, 0.9993, 0.0565], ["Si", 0.1671, 0.167, 0.056], ["Si", 0.3333, 0.4998, 0.0557], ["Si", 0.4994, 0.8325, 0.0564], ["Si", 0.4999, 0.3334, 0.0561], ["Si", 0.6673, 0.6673, 0.0559], ["Si", 0.834, 1.0, 0.0564], ["Si", 0.6667, 0.1671, 0.0567], ["Si", 0.8336, 0.5001, 0.057], ["Si", 0.0007, 0.8337, 0.0558], ["Si", 0.0001, 0.3328, 0.0565], ["C", 0.1667, 0.5, 0.0703], ["C", 0.3333, 0.8333, 0.0703], ["C", 0.1667, 1.0, 0.0703], ["C", 0.3333, 0.3333, 0.0703], ["C", 0.5, 0.6667, 0.0703], ["C", 0.5, 0.1667, 0.0703], ["C", 0.6667, 0.5, 0.0703], ["C", 0.8333, 0.8333, 0.0703], ["C", 0.6667, 1.0, 0.0703], ["C", 0.8333, 0.3333, 0.0703], ["C", 0.0, 0.6667, 0.0703], ["C", 0.0, 0.1667, 0.0703], ["Si", 0.1667, 0.5, 0.1126], ["Si", 0.3333, 0.8333, 0.1126], ["Si", 0.1667, 1.0, 0.1126], ["Si", 0.3333, 0.3333, 0.1126], ["Si", 0.5, 0.6667, 0.1126], ["Si", 0.5, 0.1667, 0.1126], ["Si", 0.6667, 0.5, 0.1126], ["Si", 0.8333, 0.8333, 0.1126], ["Si", 0.6667, 1.0, 0.1126], ["Si", 0.8333, 0.3333, 0.1126], ["Si", 0.0, 0.6667, 0.1126], ["Si", 0.0, 0.1667, 0.1126], ["C", 0.1667, 0.6667, 0.1267], ["C", 0.3333, 0.0, 0.1267], ["C", 0.1667, 0.1667, 0.1267], ["C", 0.3333, 0.5, 0.1267], ["C", 0.5, 0.8333, 0.1267], ["C", 0.5, 0.3333, 0.1267], ["C", 0.6667, 0.6667, 0.1267], ["C", 0.8333, 0.0, 0.1267], ["C", 0.6667, 0.1667, 0.1267], ["C", 0.8333, 0.5, 0.1267], ["C", 0.0, 0.8333, 0.1267], ["C", 0.0, 0.3333, 0.1267], ["Si", 0.1667, 0.6667, 0.1689], ["Si", 0.3333, 0.0, 0.1689], ["Si", 0.1667, 0.1667, 0.1689], ["Si", 0.3333, 0.5, 0.1689], ["Si", 0.5, 0.8333, 0.1689], ["Si", 0.5, 0.3333, 0.1689], ["Si", 0.6667, 0.6667, 0.1689], ["Si", 0.8333, 0.0, 0.1689], ["Si", 0.6667, 0.1667, 0.1689], ["Si", 0.8333, 0.5, 0.1689], ["Si", 0.0, 0.8333, 0.1689], ["Si", 0.0, 0.3333, 0.1689], ["C", 1.0, 0.5, 0.1829], ["C", 0.1667, 0.8333, 0.1829], ["C", 0.0, 0.0, 0.1829], ["C", 0.1667, 0.3333, 0.1829], ["C", 0.3333, 0.6667, 0.1829], ["C", 0.3333, 0.1667, 0.1829], ["C", 0.5, 0.5, 0.1829], ["C", 0.6667, 0.8333, 0.1829], ["C", 0.5, 1.0, 0.1829], ["C", 0.6667, 0.3333, 0.1829], ["C", 0.8333, 0.6667, 0.1829], ["C", 0.8333, 0.1667, 0.1829], ["Si", 1.0, 0.5, 0.2252], ["Si", 0.1667, 0.8333, 0.2252], ["Si", 0.0, 0.0, 0.2252], ["Si", 0.1667, 0.3333, 0.2252], ["Si", 0.3333, 0.6667, 0.2252], ["Si", 0.3333, 0.1667, 0.2252], ["Si", 0.5, 0.5, 0.2252], ["Si", 0.6667, 0.8333, 0.2252], ["Si", 0.5, 1.0, 0.2252], ["Si", 0.6667, 0.3333, 0.2252], ["Si", 0.8333, 0.6667, 0.2252], ["Si", 0.8333, 0.1667, 0.2252], ["C", 0.1667, 0.6667, 0.2393], ["C", 0.3333, 0.0, 0.2393], ["C", 0.1667, 0.1667, 0.2393], ["C", 0.3333, 0.5, 0.2393], ["C", 0.5, 0.8333, 0.2393], ["C", 0.5, 0.3333, 0.2393], ["C", 0.6667, 0.6667, 0.2393], ["C", 0.8333, 0.0, 0.2393], ["C", 0.6667, 0.1667, 0.2393], ["C", 0.8333, 0.5, 0.2393], ["C", 0.0, 0.8333, 0.2393], ["C", 0.0, 0.3333, 0.2393], ["H", 0.1667, 0.6667, 0.2633], ["H", 0.3333, 0.0, 0.2633], ["H", 0.1667, 0.1667, 0.2633], ["H", 0.3333, 0.5, 0.2633], ["H", 0.5, 0.8333, 0.2633], ["H", 0.5, 0.3333, 0.2633], ["H", 0.6667, 0.6667, 0.2633], ["H", 0.8333, 0.0, 0.2633], ["H", 0.6667, 0.1667, 0.2633], ["H", 0.8333, 0.5, 0.2633], ["H", 0.0, 0.8333, 0.2633], ["H", 0.0, 0.3333, 0.2633], ["Sc", 0.1327, 0.6644, 0.7259], ["O", 0.8422, 0.672, 0.6496], ["O", 0.7361, 0.8397, 0.8053], ["O", 0.1601, 0.8441, 0.6483], ["O", 0.5326, 0.1586, 0.9071], ["Sc", 0.4544, 0.8082, 0.681], ["Si", 0.4189, 0.2134, 0.8964], ["O", 0.1853, 0.8381, 0.963], ["O", 0.6744, 0.589, 0.9142], ["O", 0.05, 0.5753, 0.8439], ["O", 0.6891, 0.3578, 0.9642], ["O", 0.0812, 0.1055, 0.7433], ["Si", 0.6439, 0.1105, 0.8901], ["O", 0.068, 0.0155, 0.8538], ["O", 0.3295, 0.8041, 0.7086], ["O", 0.8331, 0.2874, 0.8087], ["Si", 0.9267, 0.0725, 0.7319], ["O", 0.2287, 0.5521, 0.8048], ["O", 0.4346, 0.5984, 0.9156], ["O", 0.5615, 0.2358, 0.8063], ["O", 0.7046, 0.2539, 0.7567], ["O", 0.5059, 0.6434, 0.6984], ["O", 0.6868, 0.3331, 0.6493], ["O", 0.1615, 0.5337, 0.9158], ["O", 0.8, 0.2363, 0.8803], ["Si", 0.3364, 0.1763, 0.6848], ["O", 0.1446, 0.5068, 0.6987], ["O", 0.1993, 0.8042, 0.8125], ["O", 0.8484, 0.4899, 0.9153], ["O", 0.3559, 0.4025, 0.8308], ["O", 0.9548, 0.9865, 0.6494], ["Sc", 0.3285, 0.9696, 0.9355], ["Si", 0.772, 0.5535, 0.8907], ["Si", 0.8011, 0.9875, 0.6688], ["O", 0.7962, 0.966, 0.7541], ["Sc", 0.9277, 0.3601, 0.8456], ["O", 0.6394, 0.4979, 0.7024], ["Si", 0.5146, 0.5138, 0.9272], ["O", 0.5434, 0.7771, 0.7618], ["O", 0.2639, 0.0838, 0.9106], ["Sc", 0.0556, 0.8304, 0.8526], ["O", 0.4961, 0.9912, 0.6496], ["Sc", 0.6595, 0.7498, 0.7324], ["O", 0.9839, 0.6823, 0.6997], ["O", 0.3321, 0.1448, 0.9643], ["Sc", 0.1695, 0.1606, 0.9393], ["O", 0.8486, 0.6449, 0.9644], ["O", 0.7756, 0.3348, 0.7052], ["Sc", 0.5602, 0.3145, 0.7333], ["Sc", 0.6422, 0.1564, 0.6768], ["Sc", 0.1772, 0.2094, 0.8628], ["O", 0.8165, 0.154, 0.9638], ["Si", 0.6718, 0.0069, 0.9507], ["O", 0.3775, 0.2491, 0.7534], ["Si", 0.1186, 0.8574, 0.787], ["O", 0.6859, 0.5688, 0.814], ["O", 0.339, 0.7244, 0.8502], ["O", 0.9708, 0.4778, 0.9642], ["O", 0.8928, 0.701, 0.877], ["Sc", 0.0366, 0.8659, 0.6776], ["O", 0.1592, 0.3611, 0.6493], ["Si", 0.5017, 0.4989, 0.6855], ["O", 0.0091, 0.4998, 0.6487], ["Si", 0.3707, 0.8505, 0.8739], ["O", 0.1903, 0.2929, 0.7846], ["Si", 0.7791, 0.7142, 0.7958], ["O", 0.6754, 0.0199, 0.9158], ["O", 0.3359, 0.6721, 0.9625], ["O", 0.635, 0.028, 0.7924], ["O", 0.4257, 0.3464, 0.9161], ["O", 0.1893, 0.0442, 0.6954], ["Si", 0.6695, 0.905, 0.7813], ["O", 0.522, 0.0045, 0.9639], ["O", 0.8237, 0.1396, 0.6501], ["O", 0.6691, 0.9867, 0.6916], ["O", 0.0091, 0.0115, 0.9631], ["O", 0.9776, 0.4802, 0.7482], ["O", 0.6701, 0.4229, 0.869], ["O", 0.9134, 0.2145, 0.7279], ["Si", 0.1524, 0.4982, 0.6643], ["O", 0.3754, 0.8078, 0.9109], ["Si", 0.6781, 0.1995, 0.7932], ["O", 0.6679, 0.8636, 0.9639], ["Si", 0.8356, 0.4978, 0.9506], ["O", 0.3031, 0.644, 0.6491], ["O", 0.5069, 0.507, 0.9632], ["Si", 0.8608, 0.3301, 0.7358], ["O", 0.8838, 0.9687, 0.7007], ["O", 0.6773, 0.844, 0.6491], ["O", 0.7538, 0.6839, 0.7599], ["O", 0.5335, 0.9869, 0.8671], ["Sc", 0.8274, 0.5195, 0.6789], ["Si", 0.2151, 0.1714, 0.7673], ["O", 0.3663, 0.3395, 0.6943], ["Si", 0.2021, 0.6605, 0.8265], ["O", 0.0953, 0.2337, 0.9056], ["Sc", 0.0235, 0.3419, 0.9279], ["O", 0.3862, 0.2234, 0.8626], ["O", 0.9571, 0.7885, 0.8041], ["O", 0.2419, 0.8833, 0.8758], ["O", 0.0908, 0.3175, 0.8382], ["O", 0.1895, 0.034, 0.7882], ["O", 0.3501, 0.1775, 0.6487], ["Sc", 0.5428, 0.3825, 0.8316], ["O", 0.1517, 0.326, 0.9627], ["Si", 0.2231, 0.3987, 0.8131], ["Si", 0.3215, 0.6472, 0.9265], ["O", 0.5099, 0.5078, 0.6493], ["O", 0.1238, 0.7986, 0.7556], ["O", 0.4803, 0.1751, 0.699]]}, "definitions": "The barrier for holes is the channel's valence edge less the insulator's, and that for electrons is the insulator's conduction edge less the channel's. By our own rule, the glass's valence edge passes over one filled level for every 20 anions, which in oxides usually puts it 0.2 to 0.7 eV under the highest, and with nitrogen can put it further. Its conduction edge passes over up to as many empty levels that are spread over fewer than ten atoms.", "notes_on_the_results": {"known_limit": "Against 12 measured cases on GaN and SiC, ten of this method's conduction edges were within about 0.8 eV, as often high as low. MgO's was about 3 eV too low, and that of an oxide of Al and Ti 1.5 eV too high. So a change in the barrier for electrons between insulators was no better than predicting none. "}, "run_times": ["r²SCAN and HSE06 on the channel's crystal (8 atoms): 8 s on 16 vCPUs (Intel Xeon).", "melt, quench and vibrations of the glass with PET-MAD, 6 runs (112 atoms): 978 to 3,005 s each on 4 vCPUs (AMD EPYC, Intel Xeon).", "r²SCAN relaxation of the glass in the DFT code, 6 runs (112 atoms): 117 to 459 s each on 16 vCPUs (AMD EPYC).", "levels of the glass in the DFT code, once with HSE06 and twice with dielectric-dependent PBE0, 6 runs (112 atoms): 226 to 379 s each on 16 vCPUs (AMD EPYC, Intel Xeon).", "melt and quench of the insulator on the channel with PET-MAD, 10 runs (278 atoms): 694 to 3,382 s each on 16 vCPUs (AMD EPYC, Intel Xeon).", "r²SCAN relaxation of the stack in the DFT code, 10 runs (374 atoms): 132 to 309 s each on 16 vCPUs (AMD EPYC, Intel Xeon)."]}